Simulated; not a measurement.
{"formula": "Sn2Bi", "space_group": "Fmmm", "property": "relaxed structure and formation energy", "method": {"name": "r²SCAN+rVV10", "program": "dft"}, "notes": ["A learned potential took the relaxation's first steps, and DFT finished it. No distortion of lower symmetry was looked for, except any that an order of spins or orbitals brings, so the crystal may be unstable against one.", "The values with spin–orbit coupling rest on a further run, with no atom moved. All the others leave it out.", "The hull is built from a list of measured and predicted phases of these elements, in the same method. Most of those were relaxed by a learned potential and then loosely by DFT, which in a few left the potential's cell as it was.", "Without spin–orbit coupling, which lowers free atoms of Tl, Pb, Bi and Po, the cohesive energy is too high.", "The states at the Fermi level are averaged over about 0.1 eV.", "A label such as Sn1 counts that element's sites, in the structure's order.", "The formation energy is relative to grey Sn and rhombohedral Bi.", "Our list of phases has no other structure of this formula, so none was compared."], "caution": "Some of these results are doubtful; see the notes after them.", "values": {"formation_energy_eV_per_atom": 0.099, "energy_above_hull_meV_per_atom": 99, "cohesive_energy_eV_per_atom": 3.06, "band_gap_eV": 0.0, "states_at_fermi_level_per_eV_per_atom": 0.48, "unenhanced_sommerfeld_coefficient_mJ_per_K2_per_mol_of_atoms": 1.12, "density_g_per_cm3": 8.39, "volume_Å3_per_atom": 29.45, "magnetic_order": "none", "formation_energy_with_spin_orbit_eV_per_atom": 0.103, "band_gap_with_spin_orbit_eV": 0.0, "states_at_fermi_level_with_spin_orbit_per_eV_per_atom": 0.47, "dimensions_of_bonding": 3, "is_polar": false, "nearest_neighbours_Å": {"Sn–Bi": 3.11, "Sn–Sn": 3.11}, "neighbours": {"Sn1": "6 Sn at 3.11 to 3.22 Å and 2 Bi at 3.32 Å", "Sn2": "5 Bi (2 at 3.11, 1 at 3.17 and 2 at 3.21 Å) and 2 Sn at 3.22 Å", "Bi": "7 Sn at 3.11 to 3.32 Å [distorted pentagonal bipyramid]"}, "lowest_mixture_of_other_formulas": [{"formula": "Sn", "share_of_atoms": 0.667}, {"formula": "Bi", "share_of_atoms": 0.333}], "energy_above_that_mixture_meV_per_atom": 99}, "structure": {"cell": {"a": 6.213, "b": 6.411, "c": 17.744}, "sites": [["Sn", "8h", 0, 0.2493, 0], ["Sn", "8i", 0, 0, 0.1574], ["Bi", "8i", 0, 0, 0.336]], "relaxed_in": "r²SCAN+rVV10", "before_relaxation": {"source": "a calculated one from the Alexandria database", "space_group": "Fmmm", "cell": {"a": 6.264, "b": 6.451, "c": 18.224}, "sites": [["Sn", "8h", 0, 0.2488, 0], ["Sn", "8i", 0, 0, 0.1582], ["Bi", "8i", 0, 0, 0.3365]]}}, "notes_on_the_results": {"notes": ["In a separate calculation of its elastic constants at 0 K, a strain lowered the structure's energy, so it came out mechanically unstable. These values are for it undistorted.", "No moments survive from a start with parallel spins."], "on_the_method": {"known_error": "On compounds with a large volume per atom in our tests, it missed measured formation enthalpies by 0.06 eV per atom and volumes by 1.7% on average. Its competing phases and elements may have used any of our builds. Put on one zero, their energies agreed within 0.13 meV per atom in nine of ten, but about one magnetic run in fifty ended in another state."}}, "run_times": {"relaxation_and_ground_state": ["The learned potential PET-MAD, first guess at the structure, which DFT may not use (6 atoms): 11 s on 4 vCPUs (AMD EPYC).", "r²SCAN+rVV10 single point, 4 runs (6 atoms): from 7 s (189 k-points, light settings) to 19 s (512 k-points) on 4 vCPUs (AMD EPYC), summing to 52 s.", "r²SCAN+rVV10 relaxation, 2 runs (6 atoms, 6 steps): 11 s (243 k-points) and 14 s (512 k-points) on 16 vCPUs (AMD EPYC).", "r²SCAN+rVV10 single point with band energies (6 atoms, 243 k-points, bands at 215 k-points): 8 s on 16 vCPUs (AMD EPYC).", "r²SCAN+rVV10 single point with density of states (6 atoms, 135 k-points, 1,080-point k-mesh for the density of states): 13 s on 16 vCPUs (AMD EPYC).", "r²SCAN+rVV10+SOC single point with density of states (6 atoms, 135 k-points, 1,080-point k-mesh for the density of states): 21 s on 16 vCPUs (AMD EPYC).", "Together these used 22 vCPU-minutes."]}}